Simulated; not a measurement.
{"formula": "Sr2P2TeO9", "space_group": "P-1", "property": "band gap under pressure", "method": {"name": "r²SCAN, from cells of slightly less and more volume with the shape and atoms relaxed, at 0 K", "program": "dft", "known_error": "In our tests of r²SCAN on nine mostly stiff crystals without moments, the gap's dE/d ln V was on average 1.0 eV from the measured one and its dE/dP 7 meV per GPa, though a soft crystal's error per GPa can be many times that."}, "notes": ["The slopes leave out spin–orbit coupling, which can change them.", "The remaining notes are on the crystal's structure and ground state.", "The gap in r²SCAN is typically 20 to 30% too narrow, by our tests."], "caution": "Some of these results are doubtful; see the notes after them.", "values": {"gap_slope_with_pressure_meV_per_GPa": 8.9, "gap_slope_with_log_volume_eV": -0.52, "least_direct_gap_slope_with_log_volume_eV": -0.52, "hydrostatic_bulk_modulus_GPa": 57.6}, "structure": {"cell": {"a": 6.703, "b": 7.269, "c": 8.617, "alpha": 77.71, "beta": 78.83, "gamma": 72.8}, "sites": [["Sr", "2i", 0.1, 0.3766, 0.2433], ["Sr", "2i", 0.3723, 0.8016, 0.4228], ["P", "2i", 0.1327, 0.1309, 0.6383], ["P", "2i", 0.3757, 0.518, 0.8161], ["Te", "2i", 0.344, 0.8959, 0.9576], ["O", "2i", 0.0554, 0.6906, 0.356], ["O", "2i", 0.0667, 0.9406, 0.6711], ["O", "2i", 0.1871, 0.54, 0.9447], ["O", "2i", 0.2816, 0.149, 0.4785], ["O", "2i", 0.2793, 0.1216, 0.7678], ["O", "2i", 0.3243, 0.5267, 0.6496], ["O", "2i", 0.3692, 0.0807, 0.1028], ["O", "2i", 0.4502, 0.6754, 0.15], ["O", "2i", 0.4842, 0.686, 0.8078]], "relaxed_in": "r²SCAN", "starting_structure": "a guess, made by putting other elements into another crystal's structure, and relaxing or resizing it with learned potentials"}, "ground_state": {"method": "r²SCAN", "program": "dft", "energy_above_hull_meV_per_atom": 0, "band_gap_eV": 4.11, "band_gap_with_spin_orbit_eV": 4.07, "magnetic_order": "none"}, "notes_on_the_results": {"notes": ["With 2% less and more volume (steps of 0.02 in ln V), and the shape and atoms relaxed, the pressure changes by +1.19 and −1.11 GPa, which is a bulk modulus of 57.6 GPa. Each 1% of volume changes a by 0.29%, b by 0.21% and c by 0.43%, and the angles too.", "The r²SCAN gap changes by +13 meV when squeezed and by −7 meV when stretched, so dE/d ln V is −0.52 eV and dE/dP is 8.9 meV per GPa. The two sides differ, so that slope is rough.", "The least direct gap changes by +13 meV when squeezed and by −8 meV when stretched, so its dE/d ln V is −0.52 eV and its dE/dP is 9.1 meV per GPa. The two sides differ, so that slope is rough.", "A slope of under 1 eV in the volume is within the method's error, so even its sign is unsure."]}, "run_times": {"this_property": ["r²SCAN relaxation in a fixed cell, 9 runs (28 atoms, 100 k-points): from 28 s (4 steps) to 68 s (8 steps) on 16 vCPUs (AMD EPYC), summing to 7.4 min.", "r²SCAN single point with band energies, 3 runs (28 atoms, 32 k-points, bands at 78 k-points): 16 to 20 s each on 16 vCPUs (AMD EPYC), summing to 56 s.", "Together these used 2.2 vCPU-hours."]}}